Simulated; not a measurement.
{"material": "amorphous SiO₂/largely crystalline HfO₂ with an oxide layer of 75% Ac and 25% Ce", "family": "dipole layers between amorphous silica and largely crystalline hafnia", "design": {"dopant": "Ac", "codopant": "Ce", "share": 25}, "added_cations_1e14_per_cm2": {"Ac": 5.44, "Ce": 1.81}, "method": "Learned potentials made this structure. NEP89 quenched the two films, and PET-MAD relaxed them, and then, with every mass set to 25 u, melted the middle of the stack at 5000 K, held it at 3200 K for 4.5 ps, cooled it to 1400 K in 9 ps and then to 100 K, and relaxed it. r²SCAN at 500 eV (PAW, Γ point, dipole correction) then relaxed it for up to 12 steps, towards 0.12 eV/Å. Atoms tagged 0 stayed where the potentials put them, and those tagged 2 moved as one body. The undoped stacks' and crystalline oxides' values were calculated beforehand in the DFT code, with the same PAW files. A threshold shift is the vacuum step of a blank, which is the same stack with a layer of HfO₂, less this stack's.", "check_against_measurements": "This method missed its check: for six elements, differences between mean shifts were 0.32 V off, where 0.25 was allowed and predicting no change gives 0.44. That supports a large change's direction, and not its size. The other quantities are unchecked. No measured shift was compared for Ac. No measured shift was compared for Ce.", "limits": "There is no silicon channel, gate metal or fixed charge, and the layer was put at the interface by hand. The potentials have no explicit long-range electrostatics. PET-MAD's energies favour large dipoles more than r²SCAN's do, so it probably exaggerates differences between layers. The slab's free faces can set its gap. The melt's height is fixed by an assumed volume for each oxide, which the added thickness mostly repeats.", "note": "This is one small glass. Its step scatters from glass to glass by 0.6 to 1.2 V, depending on the layer, so only the mean of many is a prediction. A state's shares are as the DFT code divides it among the atoms, and another division would give other shares.", "zero_of_the_shifts": "The blank only adds HfO₂ to HfO₂, which should shift nothing, yet its vacuum step lies 0.26 ± 0.05 V from that of the stack with no layer, for an unknown cause. So the zero of these shifts is unsure by about that much, and those from the blank were mostly more negative than the measured ones.", "threshold_shift_of_all_cells_V": {"mean": -0.518, "standard_error": 0.067, "cells": 126, "mean_from_the_stack_with_no_layer": -0.249}, "r2SCAN": {"vacuum_step_hafnia_less_silica_eV": -1.917, "slab_gap_eV": 1.23, "highest_filled_state_shares": {"O": 0.92, "Si": 0.0, "Hf": 0.02, "Ac": 0.03, "Ce": 0.03}, "lowest_empty_state_shares": {"O": 0.04, "Si": 0.0, "Hf": 0.0, "Ac": 0.0, "Ce": 0.95}, "threshold_shift_V": 0.077, "largest_force_left_eV_per_angstrom": 0.119, "dopants": {"Ac": {"effective_coordination_number": 5.8, "oxygen_bond_angstrom": 2.536, "share_of_its_oxygens_on_Si": 0.41, "share_of_its_oxygens_on_Hf": 0.48}, "Ce": {"effective_coordination_number": 4.13, "oxygen_bond_angstrom": 2.155, "share_of_its_oxygens_on_Si": 0.11, "share_of_its_oxygens_on_Hf": 0.67}}, "Si_O_Si_bridges": 44, "oxygens_on_one_Si": 8, "O_O_bonds": 0}, "structure_from_the_learned_potentials": {"cell_angstrom": [10.5, 10.5, 30.0], "elements": "O Si O Si O O Si Si O Si O Si O O O O Si O O O O Si Si O O O Si O O O O O Si O O O O Si O O O O Si O O Si Si Si O O O Si O O Si O O O O O O Si Si O O O O O Si Si Si Si O Hf O O Hf O O O Hf Hf O O O Hf O Hf O Hf O O Hf O O O O Hf O O O O O Hf Hf O O Hf Hf O O Hf Hf O Hf O O Hf O O O O O O O O Hf O Hf O Hf O O O O O O Hf O O O Hf Hf Hf O O Ac Ac O Ac O O O O Ac Ac O O O O Ac Ce Ce O O", "tags": "001110000111110001010111100110010101011101101011111100110110000000000011112222222112121111212222121111112121222222222121111222211122121211112111111111111111111111111", "positions_angstrom": [[10.264, 2.8, 5.597], [2.263, 7.018, 7.142], [4.479, 3.254, 14.06], [7.89, 0.115, 12.163], [4.141, 7.064, 10.922], [3.798, 2.827, 8.387], [10.419, 5.594, 7.637], [8.931, 3.667, 6.106], [3.517, 6.931, 6.139], [5.104, 7.084, 12.225], [5.653, 2.141, 9.882], [4.42, 3.294, 9.814], [8.103, 5.236, 12.462], [4.827, 10.362, 10.982], [2.628, 7.058, 8.722], [5.298, 7.05, 7.963], [6.586, 6.3, 8.555], [0.354, 7.867, 13.658], [7.691, 7.498, 8.62], [9.039, 6.902, 10.778], [1.378, 5.684, 6.959], [0.215, 9.176, 12.75], [5.007, 9.974, 12.539], [10.485, 3.286, 12.07], [0.833, 8.977, 11.237], [4.754, 1.205, 6.445], [3.985, 2.627, 6.782], [7.316, 0.115, 10.632], [4.66, 8.472, 12.99], [5.816, 10.239, 8.416], [1.142, 0.468, 6.228], [6.53, 10.391, 13.1], [9.658, 3.0, 8.668], [3.995, 0.258, 13.537], [2.437, 2.69, 6.234], [2.281, 2.148, 13.036], [10.167, 6.987, 8.414], [7.617, 6.234, 11.325], [4.309, 4.913, 9.516], [9.119, 9.619, 12.587], [7.506, 3.908, 5.32], [9.35, 9.252, 9.595], [5.903, 0.511, 9.889], [3.308, 9.922, 7.538], [8.509, 1.594, 12.418], [5.055, 7.336, 6.375], [0.253, 9.941, 10.028], [9.085, 7.699, 9.343], [6.807, 5.62, 10.039], [8.948, 2.577, 10.021], [0.076, 0.843, 10.823], [3.345, 3.408, 12.897], [1.452, 8.335, 6.634], [1.031, 9.946, 8.634], [3.239, 6.123, 9.939], [3.838, 3.221, 11.34], [5.306, 8.948, 6.152], [1.952, 5.552, 10.669], [6.659, 7.461, 11.804], [5.923, 6.235, 5.51], [10.247, 4.506, 8.82], [1.723, 9.815, 7.212], [6.281, 4.722, 6.081], [6.855, 5.044, 7.57], [4.933, 3.802, 6.153], [8.547, 2.899, 7.489], [9.44, 5.187, 6.416], [0.447, 2.175, 8.082], [0.943, 2.064, 6.513], [4.836, 10.209, 7.11], [2.47, 0.807, 13.834], [9.694, 2.124, 11.394], [3.707, 2.967, 17.544], [2.303, 6.731, 20.511], [0.586, 6.358, 24.617], [0.581, 8.799, 24.678], [9.335, 2.412, 24.255], [2.332, 6.407, 22.658], [4.081, 6.356, 24.615], [2.333, 1.159, 22.674], [2.332, 7.653, 24.247], [3.87, 3.977, 19.308], [9.399, 5.472, 18.744], [9.332, 9.132, 22.865], [9.372, 8.027, 18.605], [5.834, 2.411, 24.256], [5.67, 4.847, 19.173], [7.547, 9.155, 18.874], [2.234, 8.205, 18.907], [2.556, 1.239, 20.637], [5.829, 6.411, 22.657], [0.78, 10.023, 17.31], [0.585, 4.994, 23.14], [2.332, 3.877, 22.858], [7.583, 8.8, 24.68], [0.583, 3.556, 24.674], [7.203, 6.964, 15.394], [9.332, 7.655, 24.248], [9.114, 0.003, 19.031], [4.127, 7.703, 20.574], [7.514, 7.756, 20.404], [6.839, 2.333, 16.314], [5.472, 5.28, 16.512], [9.23, 6.61, 20.475], [4.083, 10.246, 23.156], [7.562, 10.44, 21.062], [9.335, 6.407, 22.661], [0.541, 4.293, 19.017], [7.584, 10.247, 23.158], [5.834, 3.882, 22.861], [7.584, 1.114, 24.633], [2.333, 2.409, 24.256], [0.583, 10.246, 23.157], [9.336, 3.877, 22.857], [7.586, 4.994, 23.137], [0.586, 1.112, 24.633], [4.081, 8.798, 24.676], [9.116, 1.32, 20.515], [4.084, 1.112, 24.632], [8.649, 4.823, 16.1], [4.32, 2.414, 20.516], [5.834, 10.435, 18.963], [4.108, 10.375, 21.022], [5.834, 9.136, 22.869], [7.586, 3.556, 24.671], [5.833, 1.163, 22.674], [5.832, 7.654, 24.247], [9.821, 2.72, 19.277], [5.886, 1.111, 20.615], [3.958, 5.238, 21.036], [4.082, 4.993, 23.139], [2.332, 9.132, 22.865], [7.362, 2.335, 20.126], [9.334, 1.158, 22.675], [0.625, 0.251, 20.786], [7.581, 6.359, 24.611], [1.002, 3.61, 17.128], [0.42, 9.275, 19.148], [1.946, 2.849, 19.652], [2.773, 0.297, 18.895], [4.082, 3.555, 24.672], [4.104, 9.116, 19.061], [5.592, 7.293, 16.526], [5.851, 6.404, 20.472], [0.564, 5.228, 20.912], [2.55, 0.912, 15.446], [5.743, 0.45, 15.953], [3.097, 4.798, 15.783], [2.393, 5.4, 18.909], [2.042, 8.592, 15.736], [1.26, 10.24, 13.53], [0.792, 6.605, 16.206], [7.63, 5.322, 21.021], [4.28, 9.197, 17.007], [7.548, 3.729, 18.051], [0.409, 5.529, 12.301], [7.145, 9.16, 16.925], [5.729, 7.607, 18.608], [5.131, 5.812, 13.158], [2.426, 4.664, 13.389], [6.727, 4.53, 14.414], [1.766, 1.655, 17.379], [9.237, 6.726, 16.435], [3.796, 7.05, 15.632], [0.471, 7.799, 20.677]]}, "structure_after_r2SCAN": {"cell_angstrom": [10.5, 10.5, 30.0], "elements": "O Si O Si O O Si Si O Si O Si O O O O Si O O O O Si Si O O O Si O O O O O Si O O O O Si O O O O Si O O Si Si Si O O O Si O O Si O O O O O O Si Si O O O O O Si Si Si Si O Hf O O Hf O O O Hf Hf O O O Hf O Hf O Hf O O Hf O O O O Hf O O O O O Hf Hf O O Hf Hf O O Hf Hf O Hf O O Hf O O O O O O O O Hf O Hf O Hf O O O O O O Hf O O O Hf Hf Hf O O Ac Ac O Ac O O O O Ac Ac O O O O Ac Ce Ce O O", "tags": "001110000111110001010111100110010101011101101011111100110110000000000011112222222112121111212222121111112121222222222121111222211122121211112111111111111111111111111", "positions_angstrom": [[10.264, 2.8, 5.597], [2.263, 7.018, 7.142], [4.301, 3.002, 13.975], [7.766, 0.075, 12.147], [4.155, 7.092, 10.821], [3.798, 2.827, 8.387], [10.419, 5.594, 7.637], [8.931, 3.667, 6.106], [3.517, 6.931, 6.139], [5.081, 7.012, 12.146], [5.654, 2.122, 9.883], [4.428, 3.278, 9.799], [8.128, 5.222, 12.403], [4.754, 10.314, 10.926], [2.628, 7.058, 8.722], [5.298, 7.05, 7.963], [6.586, 6.3, 8.555], [0.1, 7.734, 13.566], [7.691, 7.498, 8.62], [9.025, 6.961, 10.768], [1.378, 5.684, 6.959], [0.022, 9.048, 12.657], [4.916, 9.879, 12.472], [10.406, 3.192, 12.127], [0.696, 8.87, 11.169], [4.754, 1.205, 6.445], [3.985, 2.627, 6.782], [7.257, 0.066, 10.607], [4.626, 8.372, 12.95], [5.816, 10.239, 8.416], [1.142, 0.468, 6.228], [6.392, 10.377, 13.056], [9.658, 3.0, 8.668], [3.816, 0.099, 13.428], [2.437, 2.69, 6.234], [2.136, 1.964, 12.814], [10.167, 6.987, 8.414], [7.621, 6.249, 11.305], [4.38, 4.897, 9.512], [8.963, 9.544, 12.546], [7.506, 3.908, 5.32], [9.298, 9.292, 9.494], [5.859, 0.49, 9.883], [3.308, 9.922, 7.538], [8.413, 1.539, 12.391], [5.055, 7.336, 6.375], [0.202, 9.923, 9.993], [9.08, 7.724, 9.319], [6.833, 5.612, 10.023], [8.939, 2.557, 10.009], [0.022, 0.79, 10.831], [3.2, 3.235, 12.789], [1.452, 8.335, 6.634], [1.031, 9.946, 8.634], [3.268, 6.089, 9.899], [3.765, 3.131, 11.267], [5.306, 8.948, 6.152], [2.01, 5.448, 10.595], [6.637, 7.443, 11.788], [5.923, 6.235, 5.51], [10.247, 4.506, 8.82], [1.723, 9.815, 7.212], [6.281, 4.722, 6.081], [6.855, 5.044, 7.57], [4.933, 3.802, 6.153], [8.547, 2.899, 7.489], [9.44, 5.187, 6.416], [0.447, 2.175, 8.082], [0.943, 2.064, 6.513], [4.836, 10.209, 7.11], [2.293, 0.656, 13.66], [9.629, 2.063, 11.399], [3.462, 2.672, 17.34], [1.909, 6.542, 20.198], [0.183, 6.151, 24.305], [0.178, 8.592, 24.366], [8.932, 2.204, 23.944], [1.928, 6.2, 22.346], [3.678, 6.15, 24.303], [1.93, 0.952, 22.362], [1.929, 7.446, 23.935], [3.481, 3.76, 19.085], [9.078, 5.323, 18.46], [8.929, 8.925, 22.553], [8.972, 7.856, 18.263], [5.432, 2.204, 23.944], [5.226, 4.689, 18.913], [7.143, 8.95, 18.529], [1.838, 8.044, 18.624], [2.173, 1.036, 20.333], [5.426, 6.204, 22.345], [0.408, 9.922, 17.05], [0.182, 4.787, 22.828], [1.93, 3.67, 22.547], [7.18, 8.593, 24.368], [0.18, 3.349, 24.362], [7.061, 6.832, 15.087], [8.929, 7.448, 23.936], [8.705, -0.178, 18.73], [3.736, 7.49, 20.273], [7.142, 7.563, 20.107], [6.606, 2.308, 16.015], [5.391, 5.198, 16.307], [8.84, 6.42, 20.172], [3.68, 10.039, 22.844], [7.154, 10.256, 20.77], [8.932, 6.2, 22.349], [0.18, 4.126, 18.705], [7.181, 10.04, 22.846], [5.431, 3.675, 22.549], [7.181, 0.907, 24.321], [1.93, 2.202, 23.944], [0.18, 10.039, 22.845], [8.934, 3.67, 22.545], [7.183, 4.787, 22.826], [0.183, 0.905, 24.321], [3.678, 8.591, 24.364], [8.714, 1.143, 20.182], [3.681, 0.905, 24.32], [8.502, 4.675, 15.805], [3.92, 2.216, 20.302], [5.44, 10.287, 18.647], [3.718, 10.162, 20.724], [5.431, 8.929, 22.557], [7.183, 3.349, 24.359], [5.43, 0.956, 22.362], [5.429, 7.447, 23.935], [9.471, 2.552, 18.995], [5.506, 0.925, 20.303], [3.531, 5.036, 20.762], [3.68, 4.786, 22.827], [1.929, 8.925, 22.553], [6.965, 2.134, 19.777], [8.931, 0.951, 22.363], [0.234, 0.053, 20.467], [7.178, 6.152, 24.299], [0.717, 3.406, 16.847], [-0.011, 9.082, 18.847], [1.564, 2.656, 19.363], [2.435, 0.136, 18.592], [3.679, 3.348, 24.36], [3.729, 8.928, 18.766], [5.383, 7.204, 16.191], [5.464, 6.24, 20.161], [0.196, 5.029, 20.616], [2.361, 0.781, 15.276], [5.17, 0.594, 15.88], [2.923, 4.656, 15.639], [2.038, 5.208, 18.609], [1.809, 8.405, 15.542], [1.073, 10.095, 13.431], [0.586, 6.372, 16.004], [7.24, 5.12, 20.709], [3.907, 9.025, 16.763], [7.192, 3.712, 17.787], [0.335, 5.462, 12.138], [6.709, 8.971, 16.624], [5.382, 7.457, 18.332], [5.047, 5.662, 12.957], [2.302, 4.484, 13.298], [6.61, 4.265, 14.166], [1.389, 1.468, 17.118], [9.008, 6.611, 15.976], [3.601, 6.896, 15.337], [0.065, 7.612, 20.38]]}, "run_times": ["melt and quench of 2 cells with the learned potential PET-MAD, 64 runs (165 atoms): 2,107 to 7,137 s each on 4 vCPUs (AMD EPYC, Intel Xeon).", "r²SCAN relaxation, 128 runs (165 atoms): 450 to 18,720 s each on 16 vCPUs (AMD EPYC, Intel Xeon).", "HSE06 single point, 4 runs (165 atoms): 809 to 3,202 s each on 16 vCPUs (AMD EPYC, Intel Xeon)."]}